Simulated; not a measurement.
{"formula": "K3LiSiO4", "space_group": "P2_1/c", "property": "band gap", "method": {"name": "HSE06, without phonons or spin–orbit coupling, but for the values that name the coupling", "program": "dft", "known_error": "In our tests on crystals other than halides to which it gave 4 to 6 eV, HSE06 missed 14 measured band gaps by 0.4 eV on average, nearly always too narrow, and 28 edges of absorption by as much, either way."}, "values": {"band_gap_eV": 5.53, "gap_type": "direct", "valence_top_at": "Γ", "conduction_bottom_at": "Γ", "least_direct_gap_eV": 5.53, "band_gap_with_spin_orbit_eV": 5.53}, "structure": {"cell": {"a": 11.273, "b": 9.67, "c": 11.771, "beta": 121.46}, "sites": [["K", "4e", 0.1433, 0.0807, 0.1088], ["K", "4e", 0.1617, 0.0905, 0.591], ["K", "4e", 0.1879, 0.7417, 0.5298], ["K", "4e", 0.3106, 0.7319, 0.8407], ["K", "4e", 0.3471, 0.0873, 0.458], ["K", "4e", 0.3544, 0.0825, 0.9399], ["Li", "4e", 0.0139, 0.1346, 0.2834], ["Li", "4e", 0.4829, 0.1217, 0.7638], ["Si", "4e", 0.0242, 0.1123, 0.7833], ["Si", "4e", 0.4806, 0.1253, 0.2662], ["O", "4e", 0.0439, 0.7038, 0.6465], ["O", "4e", 0.0954, 0.5451, 0.8614], ["O", "4e", 0.1103, 0.5228, 0.3738], ["O", "4e", 0.1232, 0.2219, 0.7632], ["O", "4e", 0.3783, 0.2282, 0.1416], ["O", "4e", 0.3966, 0.5578, 0.2542], ["O", "4e", 0.3993, 0.5105, 0.7768], ["O", "4e", 0.4563, 0.7249, 0.101]], "relaxed_in": "r²SCAN", "starting_structure": "a measured one from the Crystallography Open Database"}, "ground_state": {"method": "r²SCAN", "program": "dft", "energy_above_hull_meV_per_atom": 0, "band_gap_eV": 4.56, "magnetic_order": "none"}, "notes_on_the_results": {"notes": ["Spin–orbit coupling doesn't change the gap in r²SCAN on this structure, and so is taken not to change HSE06's."]}, "run_times": {"this_property": ["HSE06 single point with band energies (72 atoms, 6 k-points, bands at 6 k-points): 95 s on 32 vCPUs (AMD EPYC).", "r²SCAN+SOC single point with band energies (72 atoms, 8 k-points, with a search for the band edges over many further k-points): 95 s on 16 vCPUs (AMD EPYC).", "Together these used 76 vCPU-minutes.", "Of these, the runs added for a study of the band edges with spin–orbit coupling (methods run: r²SCAN+SOC) used 25 vCPU-minutes.", "A calculation may also rest on runs that weren't added for it."]}}